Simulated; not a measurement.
{"material": "TaPd₂ on 6H-SiC(000-1)", "family": "contacts to silicon carbide", "design": {"semiconductor": "6H-SiC", "face": "(000-1)", "contact": "TaPd2"}, "name": "TaPd₂ on 6H-SiC(000-1)", "semiconductor": "6H-SiC", "semiconductor_face": "(000-1)", "contact": "TaPd2", "contact_structure": "relaxed from COD 1523675", "contact_space_group": "Immm", "spin": "none, so any magnetic order is left out", "terminating_element": null, "segregated_element": null, "method": "Periodic cells of alternating semiconductor and contact, each with two interfaces and its own orientation of the contact, which takes the strain. The learned potential PET-MAD chose each cell's endings and arrangement. Our DFT code then relaxed all but the semiconductor's middle in r²SCAN (PAW, 480 eV). A barrier joins r²SCAN's Fermi level to the bulk's HSE06 band edges through the electrostatic potential in that middle, with spin–orbit coupling in the valence edge. It is the named face's, and the interface energy is the mean of that face's and the opposite one's. The interface energy is against the bulk semiconductor and the strained contact, whose strain energy is the learned potential's, at the chemical potentials given, which are in the middle of any range that is left free, and against the pure element for any added atoms. That with no reservoir has each cell at the potentials that favour it least, of those that the two crystals allow. A relaxation has settled once its forces are under 0.12 eV/Å and the next step promises under 0.03 eV, or once they are under 0.35 eV/Å and two steps have gained under 0.03 eV.", "check_against_measurements": {"summary": "This method failed its comparison with measurements on such contacts. Against 8 published barriers of cleanly laid or reacted contacts on bare 6H-SiC, it was 0.39 eV off (root mean square), and 0.18 eV too high on average. Seven more, on oxygen-covered 3C-SiC, were 0.71 eV too low. Over all 15, the difference between two contacts was 0.51 eV off, which is worse than the 0.41 eV of predicting none, and had the right sign in only 12 of 23 pairs that differ by 0.2 eV or more. Most compounds, and interface energies, are unchecked. The calculated gaps are 0.11 to 0.14 eV under the measured ones in Hara's thesis (Kyoto University). So these values are this method's, and aren't known to be a real contact's.", "properties": {}}, "notes": ["on this polar face the barrier is rough, as the potential's slope in the semiconductor's middle is followed in a straight line to the face", "every interface is clean and at 0 K; the search lets the outer 3 to 4 Å of each crystal mix, which for a reactive metal can take up most or all of the contact, as that may be only 11 Å thick", "the search is short and can miss the lowest arrangement, and the barriers have no image lowering or band bending", "the k-mesh is shifted to leave out the zone's centre, so states at a band's very edge aren't sampled; a negative barrier means that the Fermi level lies in the band, and its size is rough", "VASP supplied the band edges' small steps from the k-mesh to the true extrema, and the spin–orbit shift", "the search could add or remove outer atoms, so the element that meets the contact needn't be the one that usually ends this face"], "electron_barrier_eV": 0.86, "hole_barrier_eV": 2.04, "hse06_band_gap_eV": 2.91, "interface_energy_J_per_m2": 1.38, "interface_energy_with_no_reservoir_J_per_m2": 2.21, "values_are": "means over the cells", "cells_without_a_result": 0, "barrier_standard_error_eV": 0.25, "barrier_standard_error_is": "from these cells' scatter", "chemical_potentials_against_the_elements_eV": {"Si": -0.36, "C": -0.36, "Ta": -0.7, "Pd": -0.35}, "cells": [{"contact_face": "(110)", "contact_strains_percent": [-2.0, -3.6], "area_angstrom2": 57.4, "formula": "C56Pd38Si63Ta14", "electron_barrier_eV": 0.66, "hole_barrier_eV": 2.25, "interface_energy_J_per_m2": 1.18, "rough_electron_barrier_at_the_opposite_face_eV": 1.38, "k_mesh": [4, 4, 1], "largest_force_eV_per_angstrom": 0.056, "relaxation_settled": true, "thickest_mixed_layer_angstrom": 0.0, "contact_atoms": 52, "contact_atoms_over_3.6_angstrom_from_the_semiconductors": 36, "structure_from_the_learned_potential": {"lattice_angstrom": [[6.153, 5.329, 0.0], [-7.692, 2.664, 0.0], [-5.178, -1.557, 36.042]], "species": ["Pd", "Ta", "Ta", "Pd", "Pd", "Pd", "Pd", "Ta", "Pd", "Ta", "Pd", "Pd", "Pd", "Pd", "Pd", "Pd", "Pd", "Ta", "Si", "Si", "Si", "Si", "Si", "Si", "Si", "C", "C", "C", "C", "C", "C", "C", "Si", "Si", "Si", "Si", "Si", "Si", "Si", "C", "C", "C", "C", "C", "C", "C", "Si", "Si", "Si", "Si", "Si", "Si", "Si", "C", "C", "C", "C", "C", "C", "C", "Si", "Si", "Si", "Si", "Si", "Si", "Si", "C", "C", "C", "C", "C", "C", "C", "Si", "Si", "Si", "Si", "Si", "Si", "Si", "C", "C", "C", "C", "C", "C", "C", "Si", "Si", "Si", "Si", "Si", "Si", "Si", "C", "C", "C", "C", "C", "C", "C", "Si", "Si", "Si", "Si", "Si", "Si", "Si", "C", "C", "C", "C", "C", "C", "C", "Si", "Si", "Si", "Si", "Si", "Si", "Si", "C", "C", "C", "C", "C", "C", "C", "Si", "Si", "Si", "Si", "Si", "Si", "Si", "Pd", "Pd", "Pd", "Pd", "Pd", "Pd", "Pd", "Pd", "Pd", "Pd", "Pd", "Pd", "Ta", "Ta", "Ta", "Pd", "Pd", "Pd", "Pd", "Ta", "Ta", "Ta", "Pd", "Pd", "Pd", "Pd", "Pd", "Pd", "Ta", "Ta", "Ta", "Pd", "Pd", "Pd"], "cartesian_positions_angstrom": [[-2.087, 2.845, -15.403], [-4.59, 3.664, -14.935], [-0.049, 4.64, -15.259], [1.985, 6.388, -15.373], [0.492, 1.954, -15.157], [2.529, 3.705, -15.136], [-0.584, 7.268, -14.818], [4.53, 5.549, -15.073], [-2.572, 5.513, -14.825], [1.548, 2.77, -12.865], [-3.022, 1.838, -12.882], [-0.999, 3.664, -12.95], [-5.578, 2.77, -12.508], [3.678, 4.474, -12.701], [1.09, 5.362, -12.827], [-0.384, 0.987, -12.667], [-3.586, 4.527, -12.491], [-1.457, 6.28, -12.469], [-1.546, 4.379, -10.465], [0.063, 7.132, -10.356], [4.557, 4.488, -10.413], [-3.076, 1.774, -10.472], [-4.629, 4.443, -10.339], [1.526, 4.437, -10.432], [0.009, 1.754, -10.387], [-1.541, 6.222, -9.886], [-3.078, 3.536, -9.764], [1.566, 6.207, -9.76], [-0.005, 3.544, -9.774], [3.063, 3.564, -9.731], [-6.151, 3.559, -9.689], [-1.554, 0.905, -9.747], [-1.541, 6.217, -7.922], [1.552, 6.217, -7.869], [-3.071, 3.544, -7.87], [0.001, 3.551, -7.88], [3.069, 3.559, -7.851], [-6.151, 3.558, -7.825], [-1.545, 0.894, -7.865], [-3.07, 5.33, -7.271], [-0.006, 5.336, -7.279], [-1.545, 7.982, -7.261], [-4.607, 2.662, -7.239], [3.078, 5.331, -7.235], [-1.533, 2.665, -7.246], [1.534, 2.672, -7.228], [-4.611, 2.664, -5.346], [-3.071, 5.33, -5.36], [-1.535, 2.666, -5.351], [-0.003, 5.334, -5.364], [-0.002, -0.007, -5.354], [1.537, 2.67, -5.341], [3.077, 5.33, -5.345], [-6.156, 3.551, -4.722], [3.082, 3.551, -4.72], [-3.074, 3.555, -4.722], [-1.538, 6.215, -4.723], [-1.536, 0.888, -4.72], [-0.001, 3.56, -4.72], [1.536, 6.216, -4.721], [-6.153, 3.553, -2.831], [3.077, 3.553, -2.831], [-3.077, 3.553, -2.831], [-1.538, 6.217, -2.831], [-1.538, 0.888, -2.831], [0.0, 3.553, -2.831], [1.538, 6.217, -2.831], [0.0, 1.776, -2.204], [1.538, 4.441, -2.204], [-4.615, 4.441, -2.204], [4.615, 4.441, -2.204], [-3.077, 1.776, -2.204], [-1.538, 4.441, -2.204], [0.0, 7.105, -2.204], [0.0, 1.776, -0.317], [1.538, 4.441, -0.317], [-4.615, 4.441, -0.317], [4.615, 4.441, -0.317], [-3.077, 1.776, -0.317], [-1.538, 4.441, -0.317], [0.0, 7.105, -0.317], [-4.615, 2.664, 0.307], [-3.077, 5.329, 0.307], [-1.538, 2.664, 0.307], [0.0, 5.329, 0.307], [0.0, 0.0, 0.307], [1.538, 2.664, 0.307], [3.077, 5.329, 0.307], [-4.615, 2.664, 2.2], [-3.077, 5.329, 2.2], [-1.538, 2.664, 2.2], [0.0, 5.329, 2.2], [0.0, 0.0, 2.2], [1.538, 2.664, 2.2], [3.077, 5.329, 2.2], [0.0, 1.776, 2.831], [1.538, 4.441, 2.831], [-4.615, 4.441, 2.831], [4.615, 4.441, 2.831], [-3.077, 1.776, 2.831], [-1.538, 4.441, 2.831], [0.0, 7.105, 2.831], [-0.001, 1.771, 4.708], [1.543, 4.436, 4.712], [-4.615, 4.439, 4.713], [4.614, 4.441, 4.711], [-3.078, 1.774, 4.712], [-1.541, 4.442, 4.712], [-0.0, 7.105, 4.715], [-6.154, 3.554, 5.358], [3.085, 3.547, 5.354], [-3.08, 3.549, 5.356], [-1.542, 6.222, 5.351], [-1.54, 0.887, 5.354], [-0.001, 3.546, 5.328], [1.54, 6.215, 5.35], [0.001, 3.542, 7.196], [-1.539, 6.219, 7.231], [1.536, 6.204, 7.228], [-1.548, 0.886, 7.237], [-6.159, 3.569, 7.241], [-3.081, 3.547, 7.238], [3.091, 3.546, 7.238], [-0.004, 5.315, 7.812], [-1.538, 2.655, 7.852], [-0.006, 0.014, 7.879], [3.078, 5.324, 7.872], [-3.06, 5.318, 7.888], [-4.633, 2.653, 7.88], [1.541, 2.683, 7.864], [-0.075, 5.086, 9.669], [-1.551, 2.856, 9.73], [-7.681, 2.829, 9.749], [2.962, 5.142, 9.749], [-2.74, 5.114, 9.76], [-4.803, 2.622, 9.745], [1.614, 3.034, 9.742], [-1.661, 0.921, 11.176], [1.452, 6.147, 11.232], [-6.158, 3.868, 11.174], [-3.255, 3.288, 11.3], [3.514, 3.434, 11.336], [-1.315, 6.404, 11.222], [-0.054, 3.461, 11.486], [0.115, 5.203, 13.626], [-4.515, 4.288, 13.558], [2.66, 4.32, 13.946], [-6.524, 2.502, 13.507], [-1.866, 3.395, 13.716], [-3.884, 1.642, 13.686], [-2.482, 6.054, 13.61], [0.686, 2.469, 13.886], [-1.373, 0.712, 14.036], [-1.323, 6.826, 15.87], [1.766, 3.265, 16.379], [-2.843, 2.381, 16.101], [-5.416, 3.283, 15.97], [3.829, 5.043, 16.295], [-0.78, 4.177, 16.098], [-3.343, 5.075, 15.9], [-0.25, 1.509, 16.412], [1.286, 5.948, 16.034], [4.923, 5.836, 18.814], [0.306, 4.954, 18.491], [-4.327, 4.072, 18.28], [0.838, 2.3, 18.728], [2.366, 6.737, 18.493], [-2.253, 5.855, 18.366], [2.9, 4.078, 18.816], [-1.719, 3.202, 18.519], [-0.196, 7.655, 18.273]]}, "structure_relaxed_in_r2scan": {"lattice_angstrom": [[6.153, 5.329, 0.0], [-7.692, 2.664, 0.0], [-5.194, -1.515, 36.039]], "species": ["Pd", "Ta", "Ta", "Pd", "Pd", "Pd", "Pd", "Ta", "Pd", "Ta", "Pd", "Pd", "Pd", "Pd", "Pd", "Pd", "Pd", "Ta", "Si", "Si", "Si", "Si", "Si", "Si", "Si", "C", "C", "C", "C", "C", "C", "C", "Si", "Si", "Si", "Si", "Si", "Si", "Si", "C", "C", "C", "C", "C", "C", "C", "Si", "Si", "Si", "Si", "Si", "Si", "Si", "C", "C", "C", "C", "C", "C", "C", "Si", "Si", "Si", "Si", "Si", "Si", "Si", "C", "C", "C", "C", "C", "C", "C", "Si", "Si", "Si", "Si", "Si", "Si", "Si", "C", "C", "C", "C", "C", "C", "C", "Si", "Si", "Si", "Si", "Si", "Si", "Si", "C", "C", "C", "C", "C", "C", "C", "Si", "Si", "Si", "Si", "Si", "Si", "Si", "C", "C", "C", "C", "C", "C", "C", "Si", "Si", "Si", "Si", "Si", "Si", "Si", "C", "C", "C", "C", "C", "C", "C", "Si", "Si", "Si", "Si", "Si", "Si", "Si", "Pd", "Pd", "Pd", "Pd", "Pd", "Pd", "Pd", "Pd", "Pd", "Pd", "Pd", "Pd", "Ta", "Ta", "Ta", "Pd", "Pd", "Pd", "Pd", "Ta", "Ta", "Ta", "Pd", "Pd", "Pd", "Pd", "Pd", "Pd", "Ta", "Ta", "Ta", "Pd", "Pd", "Pd"], "cartesian_positions_angstrom": [[-2.175, 2.902, -15.382], [-4.677, 3.72, -14.912], [-0.121, 4.696, -15.206], [1.908, 6.477, -15.348], [0.41, 2.036, -15.178], [2.437, 3.788, -15.135], [-0.674, 7.334, -14.884], [4.452, 5.617, -15.043], [-2.651, 5.573, -14.9], [1.49, 2.821, -12.832], [-3.088, 1.892, -12.86], [-1.093, 3.715, -12.916], [-5.66, 2.824, -12.568], [3.632, 4.548, -12.679], [1.038, 5.408, -12.835], [-0.459, 1.047, -12.725], [-3.671, 4.585, -12.557], [-1.517, 6.331, -12.529], [-1.536, 4.37, -10.461], [0.083, 7.115, -10.39], [4.56, 4.47, -10.412], [-3.056, 1.762, -10.474], [-4.602, 4.412, -10.356], [1.549, 4.426, -10.433], [0.026, 1.735, -10.409], [-1.525, 6.204, -9.896], [-3.059, 3.519, -9.745], [1.58, 6.196, -9.756], [0.011, 3.53, -9.768], [3.073, 3.532, -9.719], [-6.134, 3.54, -9.693], [-1.535, 0.89, -9.74], [-1.528, 6.206, -7.925], [1.564, 6.206, -7.874], [-3.057, 3.533, -7.867], [0.014, 3.537, -7.879], [3.079, 3.544, -7.848], [-6.136, 3.541, -7.835], [-1.532, 0.884, -7.866], [-3.057, 5.32, -7.262], [0.006, 5.324, -7.274], [-1.532, 7.972, -7.256], [-4.596, 2.65, -7.229], [3.09, 5.32, -7.228], [-1.521, 2.656, -7.234], [1.545, 2.656, -7.222], [-4.604, 2.656, -5.346], [-3.064, 5.325, -5.359], [-1.528, 2.659, -5.348], [0.002, 5.326, -5.365], [0.004, -0.014, -5.356], [1.543, 2.66, -5.342], [3.084, 5.324, -5.346], [-6.149, 3.545, -4.717], [3.086, 3.547, -4.716], [-3.068, 3.55, -4.716], [-1.531, 6.21, -4.718], [-1.53, 0.883, -4.716], [0.006, 3.553, -4.716], [1.541, 6.209, -4.716], [-6.153, 3.553, -2.831], [3.077, 3.553, -2.831], [-3.077, 3.553, -2.831], [-1.538, 6.217, -2.831], [-1.538, 0.888, -2.831], [0.0, 3.553, -2.831], [1.538, 6.217, -2.831], [0.0, 1.776, -2.204], [1.538, 4.441, -2.204], [-4.615, 4.441, -2.204], [4.615, 4.441, -2.204], [-3.077, 1.776, -2.204], [-1.538, 4.441, -2.204], [0.0, 7.105, -2.204], [0.0, 1.776, -0.317], [1.538, 4.441, -0.317], [-4.615, 4.441, -0.317], [4.615, 4.441, -0.317], [-3.077, 1.776, -0.317], [-1.538, 4.441, -0.317], [0.0, 7.105, -0.317], [-4.615, 2.664, 0.307], [-3.077, 5.329, 0.307], [-1.538, 2.664, 0.307], [0.0, 5.329, 0.307], [0.0, 0.0, 0.307], [1.538, 2.664, 0.307], [3.077, 5.329, 0.307], [-4.615, 2.664, 2.2], [-3.077, 5.329, 2.2], [-1.538, 2.664, 2.2], [0.0, 5.329, 2.2], [0.0, 0.0, 2.2], [1.538, 2.664, 2.2], [3.077, 5.329, 2.2], [0.0, 1.776, 2.831], [1.538, 4.441, 2.831], [-4.615, 4.441, 2.831], [4.615, 4.441, 2.831], [-3.077, 1.776, 2.831], [-1.538, 4.441, 2.831], [0.0, 7.105, 2.831], [0.002, 1.77, 4.713], [1.546, 4.438, 4.714], [-4.612, 4.44, 4.718], [4.62, 4.442, 4.714], [-3.072, 1.774, 4.715], [-1.536, 4.441, 4.715], [0.005, 7.107, 4.718], [-6.151, 3.555, 5.36], [3.088, 3.55, 5.351], [-3.075, 3.549, 5.349], [-1.535, 6.221, 5.345], [-1.535, 0.886, 5.353], [0.006, 3.544, 5.329], [1.546, 6.216, 5.344], [0.013, 3.542, 7.201], [-1.53, 6.213, 7.226], [1.544, 6.202, 7.225], [-1.539, 0.885, 7.244], [-6.152, 3.563, 7.254], [-3.069, 3.546, 7.233], [3.099, 3.547, 7.238], [0.006, 5.308, 7.808], [-1.525, 2.659, 7.853], [-0.001, 0.001, 7.88], [3.082, 5.322, 7.865], [-3.049, 5.315, 7.874], [-4.619, 2.65, 7.868], [1.557, 2.683, 7.875], [-0.054, 5.128, 9.666], [-1.553, 2.846, 9.728], [-7.732, 2.763, 9.757], [2.989, 5.201, 9.742], [-2.767, 5.155, 9.75], [-4.761, 2.62, 9.732], [1.654, 2.939, 9.762], [-1.663, 0.974, 11.178], [1.46, 6.17, 11.214], [-6.192, 3.756, 11.18], [-3.234, 3.364, 11.273], [3.46, 3.482, 11.296], [-1.336, 6.338, 11.251], [0.003, 3.461, 11.406], [0.113, 5.167, 13.611], [-4.52, 4.285, 13.585], [2.661, 4.31, 13.912], [-6.525, 2.476, 13.591], [-1.869, 3.348, 13.712], [-3.912, 1.612, 13.68], [-2.478, 6.029, 13.632], [0.659, 2.452, 13.827], [-1.378, 0.678, 13.986], [-1.363, 6.832, 15.95], [1.737, 3.27, 16.317], [-2.88, 2.381, 16.092], [-5.447, 3.296, 15.976], [3.79, 5.059, 16.243], [-0.81, 4.18, 16.061], [-3.366, 5.076, 15.941], [-0.287, 1.532, 16.357], [1.249, 5.96, 16.033], [4.864, 5.88, 18.76], [0.246, 5.001, 18.476], [-4.382, 4.116, 18.33], [0.774, 2.355, 18.683], [2.313, 6.787, 18.496], [-2.304, 5.902, 18.396], [2.842, 4.135, 18.748], [-1.772, 3.249, 18.508], [-0.238, 7.706, 18.316]]}}, {"contact_face": "(103)", "contact_strains_percent": [-1.5, -4.2], "area_angstrom2": 65.6, "formula": "C64Pd44Si74Ta17", "electron_barrier_eV": 0.58, "hole_barrier_eV": 2.33, "interface_energy_J_per_m2": 1.37, "rough_electron_barrier_at_the_opposite_face_eV": 1.26, "k_mesh": [4, 4, 1], "largest_force_eV_per_angstrom": 0.078, "relaxation_settled": true, "thickest_mixed_layer_angstrom": 1.0, "contact_atoms": 61, "contact_atoms_over_3.6_angstrom_from_the_semiconductors": 36, "structure_from_the_learned_potential": {"lattice_angstrom": [[-3.077, 5.329, 0.0], [-7.692, -7.993, 0.0], [2.915, -0.251, 36.755]], "species": ["Ta", "Pd", "Pd", "Pd", "Pd", "Pd", "Pd", "Ta", "Ta", "Si", "Pd", "Pd", "Pd", "Pd", "Pd", "Ta", "Pd", "Pd", "Si", "Si", "Si", "Si", "Si", "Si", "Si", "Si", "C", "C", "C", "C", "C", "C", "C", "C", "Si", "Si", "Si", "Si", "Si", "Si", "Si", "Si", "C", "C", "C", "C", "C", "C", "C", "C", "Si", "Si", "Si", "Si", "Si", "Si", "Si", "Si", "C", "C", "C", "C", "C", "C", "C", "C", "Si", "Si", "Si", "Si", "Si", "Si", "Si", "Si", "C", "C", "C", "C", "C", "C", "C", "C", "Si", "Si", "Si", "Si", "Si", "Si", "Si", "Si", "C", "C", "C", "C", "C", "C", "C", "C", "Si", "Si", "Si", "Si", "Si", "Si", "Si", "Si", "C", "C", "C", "C", "C", "C", "C", "C", "Si", "Si", "Si", "Si", "Si", "Si", "Si", "Si", "C", "C", "C", "C", "C", "C", "C", "C", "Si", "Si", "Si", "Si", "Si", "Si", "Si", "Si", "C", "C", "C", "C", "C", "C", "C", "C", "Si", "Si", "Si", "Si", "Si", "Si", "Si", "Si", "Pd", "Pd", "Pd", "Pd", "Pd", "Pd", "Pd", "Ta", "Si", "Ta", "Pd", "Pd", "Ta", "Pd", "Pd", "Pd", "Pd", "Ta", "Pd", "Pd", "Pd", "Ta", "Ta", "Ta", "Pd", "Pd", "Pd", "Pd", "Pd", "Pd", "Ta", "Ta", "Ta", "Pd", "Pd", "Pd", "Pd", "Pd", "Pd", "Ta", "Ta", "Ta", "Pd", "Pd", "Pd"], "cartesian_positions_angstrom": [[-4.424, 2.272, -14.896], [-7.146, -2.512, -14.728], [-3.072, 4.617, -14.788], [-5.789, -0.026, -14.759], [-6.324, -6.25, -14.746], [-3.601, -1.565, -14.714], [-2.262, 0.819, -14.768], [-8.551, -4.864, -14.612], [-4.969, -3.979, -14.572], [-1.754, -1.052, -12.885], [-6.056, 1.968, -12.751], [-7.492, -0.576, -12.691], [-8.224, -6.824, -12.696], [-8.973, -2.893, -12.666], [-2.851, 2.762, -12.698], [-4.068, 0.257, -12.632], [-6.746, -4.522, -12.574], [-5.377, -2.155, -12.52], [-7.692, -6.213, -10.439], [-3.048, 1.792, -10.421], [-9.23, -3.53, -10.425], [-1.584, -0.867, -10.4], [-6.144, 1.766, -10.394], [-6.136, -3.51, -10.418], [-4.608, -0.98, -10.37], [-7.702, -0.847, -10.38], [-4.593, 0.859, -9.82], [-7.696, -4.43, -9.796], [-3.092, 3.581, -9.795], [-9.235, -1.753, -9.768], [-1.539, 0.899, -9.757], [-4.618, -4.41, -9.741], [-3.061, -1.806, -9.716], [-6.186, -1.763, -9.718], [-4.601, 0.873, -7.889], [-7.692, -4.435, -7.884], [-3.08, 3.561, -7.882], [-9.235, -1.769, -7.871], [-1.536, 0.892, -7.869], [-4.617, -4.428, -7.857], [-3.069, -1.788, -7.847], [-6.164, -1.774, -7.841], [-9.232, -5.322, -7.263], [-4.604, 2.65, -7.256], [-6.149, 0.01, -7.25], [-3.071, -0.004, -7.248], [-0.001, 0.003, -7.25], [-6.157, -5.322, -7.25], [-7.702, -2.664, -7.245], [-4.619, -2.658, -7.233], [-7.695, -2.664, -5.349], [-6.15, 0.005, -5.35], [-4.608, 2.66, -5.353], [-6.156, -5.326, -5.352], [-4.615, -2.663, -5.343], [-3.075, 0.0, -5.351], [-9.229, -5.326, -5.358], [-0.0, 0.002, -5.352], [-9.232, -1.775, -4.72], [-4.615, -4.441, -4.719], [-3.072, -1.778, -4.721], [-7.693, -4.44, -4.72], [-6.155, -1.773, -4.72], [-4.612, 0.887, -4.718], [-3.075, 3.554, -4.722], [-1.538, 0.891, -4.723], [-9.23, -1.776, -2.831], [-4.615, -4.441, -2.831], [-3.077, -1.776, -2.831], [-7.692, -4.441, -2.831], [-6.153, -1.776, -2.831], [-4.615, 0.888, -2.831], [-3.077, 3.553, -2.831], [-1.538, 0.888, -2.831], [-7.692, -6.217, -2.204], [-6.153, -3.553, -2.204], [-4.615, -0.888, -2.204], [-9.23, -3.553, -2.204], [-7.692, -0.888, -2.204], [-6.153, 1.776, -2.204], [-1.538, -0.888, -2.204], [-3.077, 1.776, -2.204], [-7.692, -6.217, -0.317], [-6.153, -3.553, -0.317], [-4.615, -0.888, -0.317], [-9.23, -3.553, -0.317], [-7.692, -0.888, -0.317], [-6.153, 1.776, -0.317], [-1.538, -0.888, -0.317], [-3.077, 1.776, -0.317], [-7.692, -2.664, 0.307], [-6.153, 0.0, 0.307], [-4.615, 2.664, 0.307], [-6.153, -5.329, 0.307], [-4.615, -2.664, 0.307], [-3.077, 0.0, 0.307], [-9.23, -5.329, 0.307], [0.0, 0.0, 0.307], [-7.692, -2.664, 2.2], [-6.153, 0.0, 2.2], [-4.615, 2.664, 2.2], [-6.153, -5.329, 2.2], [-4.615, -2.664, 2.2], [-3.077, 0.0, 2.2], [-9.23, -5.329, 2.2], [0.0, 0.0, 2.2], [-7.692, -6.217, 2.831], [-6.153, -3.553, 2.831], [-4.615, -0.888, 2.831], [-9.23, -3.553, 2.831], [-7.692, -0.888, 2.831], [-6.153, 1.776, 2.831], [-1.538, -0.888, 2.831], [-3.077, 1.776, 2.831], [-7.699, -6.217, 4.703], [-6.166, -3.557, 4.699], [-4.606, -0.901, 4.71], [-9.239, -3.561, 4.717], [-7.69, -0.878, 4.699], [-6.144, 1.776, 4.711], [-1.536, -0.892, 4.738], [-3.072, 1.778, 4.724], [-9.232, -1.773, 5.303], [-4.618, -4.415, 5.325], [-3.07, -1.787, 5.385], [-7.706, -4.451, 5.353], [-6.153, -1.786, 5.316], [-4.602, 0.874, 5.339], [-3.08, 3.546, 5.413], [-1.536, 0.892, 5.369], [-9.226, -1.76, 7.155], [-6.172, -1.789, 7.179], [-4.6, 0.841, 7.208], [-4.627, -4.388, 7.195], [-1.526, 0.896, 7.257], [-7.707, -4.451, 7.24], [-3.068, -1.799, 7.284], [-3.083, 3.54, 7.337], [-6.19, -0.004, 7.742], [-6.136, -5.296, 7.786], [-7.71, -2.68, 7.79], [-7.669, -7.96, 7.872], [-3.038, -0.018, 7.895], [-4.629, 2.578, 7.929], [-4.644, -2.615, 7.934], [-1.534, 2.658, 7.972], [-6.442, -0.231, 9.556], [-5.859, -5.538, 9.618], [-7.913, -2.39, 9.628], [-7.333, -7.592, 9.689], [-4.813, 2.027, 9.747], [-2.997, 0.026, 9.797], [-4.74, -2.271, 9.856], [-1.491, 2.546, 9.9], [-4.408, -4.24, 11.287], [-7.288, -5.285, 11.413], [-2.73, -1.913, 11.318], [-1.202, 0.408, 11.362], [-9.39, -3.522, 11.401], [-3.293, 2.194, 11.477], [-6.566, -2.594, 11.529], [-4.893, -0.109, 11.468], [-8.399, -1.143, 12.234], [-3.861, 3.952, 13.521], [-5.239, 1.639, 13.526], [-3.014, -0.005, 13.532], [-4.39, -2.295, 13.607], [-7.111, -7.123, 13.687], [-6.529, -0.804, 13.674], [-1.62, 2.478, 13.641], [-5.733, -4.626, 13.742], [-7.944, -3.258, 13.847], [-6.079, -2.854, 15.78], [-9.766, -3.774, 15.753], [-2.53, -1.978, 15.665], [-7.498, -5.276, 15.83], [-3.426, 1.864, 15.684], [-6.947, 0.999, 15.758], [-8.334, -1.372, 15.771], [-1.228, 0.407, 15.715], [-4.736, -0.469, 15.722], [-5.63, -4.875, 17.848], [-1.614, 2.212, 17.836], [-5.157, 1.322, 17.826], [-7.052, -7.25, 17.83], [-2.959, -0.137, 17.828], [-6.514, -1.032, 17.838], [-7.895, -3.396, 17.835], [-3.849, 3.706, 17.825], [-4.274, -2.491, 17.859], [-8.283, -1.585, 19.937], [-1.139, 0.2, 19.89], [-4.698, -0.694, 19.942], [-9.688, -3.925, 19.872], [-2.497, -2.163, 19.952], [-6.057, -3.04, 19.923], [-7.415, -5.391, 19.902], [-3.404, 1.7, 19.956], [-6.926, 0.807, 19.986]]}, "structure_relaxed_in_r2scan": {"lattice_angstrom": [[-3.077, 5.329, 0.0], [-7.692, -7.993, 0.0], [2.94, -0.194, 36.74]], "species": ["Ta", "Pd", "Pd", "Pd", "Pd", "Pd", "Pd", "Ta", "Ta", "Si", "Pd", "Pd", "Pd", "Pd", "Pd", "Ta", "Pd", "Pd", "Si", "Si", "Si", "Si", "Si", "Si", "Si", "Si", "C", "C", "C", "C", "C", "C", "C", "C", "Si", "Si", "Si", "Si", "Si", "Si", "Si", "Si", "C", "C", "C", "C", "C", "C", "C", "C", "Si", "Si", "Si", "Si", "Si", "Si", "Si", "Si", "C", "C", "C", "C", "C", "C", "C", "C", "Si", "Si", "Si", "Si", "Si", "Si", "Si", "Si", "C", "C", "C", "C", "C", "C", "C", "C", "Si", "Si", "Si", "Si", "Si", "Si", "Si", "Si", "C", "C", "C", "C", "C", "C", "C", "C", "Si", "Si", "Si", "Si", "Si", "Si", "Si", "Si", "C", "C", "C", "C", "C", "C", "C", "C", "Si", "Si", "Si", "Si", "Si", "Si", "Si", "Si", "C", "C", "C", "C", "C", "C", "C", "C", "Si", "Si", "Si", "Si", "Si", "Si", "Si", "Si", "C", "C", "C", "C", "C", "C", "C", "C", "Si", "Si", "Si", "Si", "Si", "Si", "Si", "Si", "Pd", "Pd", "Pd", "Pd", "Pd", "Pd", "Pd", "Ta", "Si", "Ta", "Pd", "Pd", "Ta", "Pd", "Pd", "Pd", "Pd", "Ta", "Pd", "Pd", "Pd", "Ta", "Ta", "Ta", "Pd", "Pd", "Pd", "Pd", "Pd", "Pd", "Ta", "Ta", "Ta", "Pd", "Pd", "Pd", "Pd", "Pd", "Pd", "Ta", "Ta", "Ta", "Pd", "Pd", "Pd"], "cartesian_positions_angstrom": [[-4.476, 2.313, -14.869], [-7.188, -2.5, -14.734], [-3.115, 4.642, -14.77], [-5.818, -0.001, -14.734], [-6.369, -6.242, -14.741], [-3.657, -1.556, -14.664], [-2.321, 0.844, -14.743], [-8.588, -4.834, -14.626], [-5.01, -3.98, -14.556], [-1.813, -1.006, -12.876], [-6.117, 1.956, -12.746], [-7.536, -0.584, -12.704], [-8.253, -6.787, -12.695], [-9.023, -2.872, -12.683], [-2.876, 2.805, -12.706], [-4.136, 0.329, -12.587], [-6.791, -4.49, -12.594], [-5.412, -2.166, -12.521], [-7.683, -6.213, -10.449], [-3.036, 1.778, -10.435], [-9.218, -3.524, -10.44], [-1.573, -0.872, -10.41], [-6.144, 1.757, -10.39], [-6.128, -3.518, -10.431], [-4.613, -0.989, -10.37], [-7.703, -0.851, -10.391], [-4.589, 0.858, -9.822], [-7.688, -4.433, -9.793], [-3.079, 3.574, -9.804], [-9.229, -1.753, -9.76], [-1.529, 0.89, -9.754], [-4.611, -4.417, -9.73], [-3.053, -1.806, -9.721], [-6.185, -1.771, -9.714], [-4.592, 0.871, -7.894], [-7.68, -4.438, -7.89], [-3.067, 3.556, -7.893], [-9.225, -1.772, -7.873], [-1.526, 0.888, -7.875], [-4.607, -4.432, -7.859], [-3.059, -1.791, -7.853], [-6.155, -1.777, -7.845], [-9.22, -5.325, -7.259], [-4.592, 2.648, -7.255], [-6.137, 0.007, -7.245], [-3.061, -0.007, -7.245], [0.009, -0.001, -7.246], [-6.146, -5.325, -7.242], [-7.692, -2.667, -7.239], [-4.607, -2.659, -7.227], [-7.691, -2.666, -5.35], [-6.144, 0.003, -5.351], [-4.602, 2.658, -5.356], [-6.151, -5.328, -5.352], [-4.61, -2.664, -5.344], [-3.07, -0.001, -5.352], [-9.224, -5.327, -5.36], [0.005, -0.001, -5.354], [-9.228, -1.776, -4.716], [-4.611, -4.442, -4.716], [-3.068, -1.779, -4.718], [-7.689, -4.442, -4.716], [-6.152, -1.775, -4.716], [-4.608, 0.886, -4.715], [-3.072, 3.551, -4.719], [-1.534, 0.889, -4.72], [-9.23, -1.776, -2.831], [-4.615, -4.441, -2.831], [-3.077, -1.776, -2.831], [-7.692, -4.441, -2.831], [-6.153, -1.776, -2.831], [-4.615, 0.888, -2.831], [-3.077, 3.553, -2.831], [-1.538, 0.888, -2.831], [-7.692, -6.217, -2.204], [-6.153, -3.553, -2.204], [-4.615, -0.888, -2.204], [-9.23, -3.553, -2.204], [-7.692, -0.888, -2.204], [-6.153, 1.776, -2.204], [-1.538, -0.888, -2.204], [-3.077, 1.776, -2.204], [-7.692, -6.217, -0.317], [-6.153, -3.553, -0.317], [-4.615, -0.888, -0.317], [-9.23, -3.553, -0.317], [-7.692, -0.888, -0.317], [-6.153, 1.776, -0.317], [-1.538, -0.888, -0.317], [-3.077, 1.776, -0.317], [-7.692, -2.664, 0.307], [-6.153, 0.0, 0.307], [-4.615, 2.664, 0.307], [-6.153, -5.329, 0.307], [-4.615, -2.664, 0.307], [-3.077, 0.0, 0.307], [-9.23, -5.329, 0.307], [0.0, 0.0, 0.307], [-7.692, -2.664, 2.2], [-6.153, 0.0, 2.2], [-4.615, 2.664, 2.2], [-6.153, -5.329, 2.2], [-4.615, -2.664, 2.2], [-3.077, 0.0, 2.2], [-9.23, -5.329, 2.2], [0.0, 0.0, 2.2], [-7.692, -6.217, 2.831], [-6.153, -3.553, 2.831], [-4.615, -0.888, 2.831], [-9.23, -3.553, 2.831], [-7.692, -0.888, 2.831], [-6.153, 1.776, 2.831], [-1.538, -0.888, 2.831], [-3.077, 1.776, 2.831], [-7.698, -6.222, 4.706], [-6.163, -3.565, 4.703], [-4.604, -0.909, 4.714], [-9.235, -3.569, 4.719], [-7.688, -0.885, 4.703], [-6.143, 1.769, 4.713], [-1.531, -0.898, 4.74], [-3.07, 1.77, 4.728], [-9.228, -1.78, 5.3], [-4.612, -4.425, 5.326], [-3.065, -1.796, 5.379], [-7.7, -4.458, 5.352], [-6.153, -1.794, 5.318], [-4.603, 0.864, 5.34], [-3.073, 3.539, 5.405], [-1.533, 0.885, 5.367], [-9.22, -1.778, 7.152], [-6.167, -1.803, 7.183], [-4.594, 0.827, 7.216], [-4.618, -4.406, 7.201], [-1.517, 0.881, 7.261], [-7.698, -4.466, 7.247], [-3.06, -1.815, 7.283], [-3.063, 3.527, 7.333], [-6.183, -0.024, 7.761], [-6.125, -5.316, 7.781], [-7.707, -2.693, 7.795], [-7.657, -7.974, 7.866], [-3.031, -0.036, 7.885], [-4.607, 2.569, 7.921], [-4.637, -2.632, 7.926], [-1.518, 2.637, 7.974], [-6.385, -0.244, 9.59], [-5.851, -5.562, 9.608], [-7.945, -2.428, 9.636], [-7.356, -7.613, 9.694], [-4.73, 2.071, 9.747], [-3.01, -0.062, 9.772], [-4.738, -2.349, 9.852], [-1.496, 2.564, 9.913], [-4.496, -4.305, 11.242], [-7.288, -5.304, 11.399], [-2.803, -1.948, 11.31], [-1.273, 0.411, 11.308], [-9.348, -3.491, 11.436], [-3.294, 2.296, 11.531], [-6.553, -2.527, 11.526], [-4.852, 0.036, 11.477], [-8.415, -1.164, 12.282], [-3.881, 4.013, 13.564], [-5.25, 1.677, 13.584], [-3.013, 0.041, 13.561], [-4.406, -2.229, 13.599], [-7.13, -7.091, 13.693], [-6.52, -0.74, 13.648], [-1.656, 2.511, 13.695], [-5.718, -4.616, 13.767], [-7.932, -3.246, 13.876], [-6.063, -2.797, 15.769], [-9.805, -3.699, 15.751], [-2.549, -1.921, 15.659], [-7.523, -5.207, 15.828], [-3.424, 1.94, 15.713], [-6.949, 1.045, 15.763], [-8.33, -1.329, 15.77], [-1.25, 0.47, 15.737], [-4.739, -0.407, 15.722], [-5.63, -4.811, 17.832], [-1.648, 2.285, 17.843], [-5.178, 1.366, 17.827], [-7.078, -7.174, 17.823], [-2.976, -0.062, 17.836], [-6.523, -0.986, 17.848], [-7.914, -3.344, 17.834], [-3.891, 3.77, 17.841], [-4.267, -2.418, 17.867], [-8.299, -1.526, 19.917], [-1.163, 0.278, 19.886], [-4.704, -0.633, 19.94], [-9.7, -3.838, 19.882], [-2.516, -2.099, 19.96], [-6.068, -2.964, 19.908], [-7.424, -5.322, 19.916], [-3.432, 1.769, 19.977], [-6.936, 0.867, 19.982]]}}, {"contact_face": "(011)", "contact_strains_percent": [1.6, -3.4], "area_angstrom2": 65.6, "formula": "C64Pd39Si74Ta15", "electron_barrier_eV": 1.35, "hole_barrier_eV": 1.56, "interface_energy_J_per_m2": 1.59, "rough_electron_barrier_at_the_opposite_face_eV": 1.14, "k_mesh": [4, 4, 1], "largest_force_eV_per_angstrom": 0.098, "relaxation_settled": true, "thickest_mixed_layer_angstrom": 1.1, "contact_atoms": 54, "contact_atoms_over_3.6_angstrom_from_the_semiconductors": 29, "structure_from_the_learned_potential": {"lattice_angstrom": [[-3.077, 5.329, 0.0], [-7.692, -7.993, 0.0], [-3.064, -4.598, 35.365]], "species": ["Ta", "Ta", "Ta", "Ta", "Ta", "Pd", "Pd", "Pd", "Pd", "Pd", "Si", "Si", "Pd", "Pd", "Pd", "Si", "Si", "Si", "Si", "Si", "Si", "Si", "Si", "C", "C", "C", "C", "C", "C", "C", "C", "Si", "Si", "Si", "Si", "Si", "Si", "Si", "Si", "C", "C", "C", "C", "C", "C", "C", "C", "Si", "Si", "Si", "Si", "Si", "Si", "Si", "Si", "C", "C", "C", "C", "C", "C", "C", "C", "Si", "Si", "Si", "Si", "Si", "Si", "Si", "Si", "C", "C", "C", "C", "C", "C", "C", "C", "Si", "Si", "Si", "Si", "Si", "Si", "Si", "Si", "C", "C", "C", "C", "C", "C", "C", "C", "Si", "Si", "Si", "Si", "Si", "Si", "Si", "Si", "C", "C", "C", "C", "C", "C", "C", "C", "Si", "Si", "Si", "Si", "Si", "Si", "Si", "Si", "C", "C", "C", "C", "C", "C", "C", "C", "Si", "Si", "Si", "Si", "Si", "Si", "Si", "Si", "C", "C", "C", "C", "C", "C", "C", "C", "Si", "Si", "Si", "Pd", "Si", "Si", "Si", "Si", "Si", "Pd", "Pd", "Pd", "Pd", "Pd", "Pd", "Pd", "Pd", "Pd", "Pd", "Ta", "Ta", "Ta", "Ta", "Ta", "Pd", "Pd", "Pd", "Pd", "Pd", "Pd", "Pd", "Pd", "Pd", "Pd", "Ta", "Ta", "Ta", "Ta", "Ta", "Pd", "Pd", "Pd", "Pd", "Pd", "Pd", "Pd", "Pd", "Pd", "Pd"], "cartesian_positions_angstrom": [[-9.645, -2.572, -14.72], [-2.89, 2.727, -14.641], [-3.836, 0.006, -14.648], [-4.704, -2.692, -14.523], [-5.608, -5.319, -14.519], [-6.208, -0.764, -13.213], [-7.119, -3.401, -13.195], [-5.207, 1.89, -13.185], [-8.24, -6.008, -13.066], [-1.12, -0.716, -12.994], [-9.467, -3.965, -12.599], [-2.814, 1.14, -12.538], [-3.617, -1.365, -12.304], [-8.883, -1.433, -12.239], [-4.678, -4.059, -12.166], [-7.703, -6.208, -10.507], [-1.504, -0.878, -10.476], [-6.128, 1.808, -10.434], [-6.196, -3.529, -10.44], [-7.659, -0.855, -10.351], [-9.25, -3.598, -10.324], [-3.062, 1.727, -10.32], [-4.655, -0.865, -10.335], [-3.059, -1.752, -9.79], [-9.24, -1.782, -9.789], [-7.685, -4.455, -9.782], [-4.613, -4.411, -9.755], [-6.164, -1.775, -9.76], [-1.495, 0.872, -9.747], [-3.102, 3.515, -9.741], [-4.641, 0.895, -9.742], [-7.686, -4.451, -7.882], [-1.516, 0.882, -7.87], [-9.231, -1.773, -7.878], [-3.072, -1.762, -7.874], [-3.086, 3.544, -7.856], [-4.615, -4.424, -7.864], [-6.158, -1.777, -7.858], [-4.627, 0.894, -7.851], [-7.694, -2.67, -7.262], [-3.074, 0.008, -7.256], [-6.148, -5.328, -7.258], [-4.612, -2.652, -7.254], [-1.533, 2.66, -7.255], [-6.162, 0.001, -7.247], [-10.757, -2.671, -7.246], [-4.626, 2.667, -7.24], [-7.693, -2.666, -5.355], [-6.156, 0.001, -5.346], [-4.617, 2.667, -5.343], [-6.152, -5.329, -5.353], [-4.612, -2.659, -5.349], [-3.074, 0.003, -5.352], [-9.227, -5.331, -5.354], [0.005, -0.001, -5.348], [-9.227, -1.776, -4.722], [-4.616, -4.437, -4.723], [-3.077, -1.773, -4.72], [-7.69, -4.441, -4.725], [-6.154, -1.777, -4.725], [-4.615, 0.888, -4.723], [-3.074, 3.551, -4.722], [-1.536, 0.887, -4.723], [-9.23, -1.776, -2.831], [-4.615, -4.441, -2.831], [-3.077, -1.776, -2.831], [-7.692, -4.441, -2.831], [-6.153, -1.776, -2.831], [-4.615, 0.888, -2.831], [-3.077, 3.553, -2.831], [-1.538, 0.888, -2.831], [-7.692, -6.217, -2.204], [-6.153, -3.553, -2.204], [-4.615, -0.888, -2.204], [-9.23, -3.553, -2.204], [-7.692, -0.888, -2.204], [-6.153, 1.776, -2.204], [-1.538, -0.888, -2.204], [-3.077, 1.776, -2.204], [-7.692, -6.217, -0.317], [-6.153, -3.553, -0.317], [-4.615, -0.888, -0.317], [-9.23, -3.553, -0.317], [-7.692, -0.888, -0.317], [-6.153, 1.776, -0.317], [-1.538, -0.888, -0.317], [-3.077, 1.776, -0.317], [-7.692, -2.664, 0.307], [-6.153, 0.0, 0.307], [-4.615, 2.664, 0.307], [-6.153, -5.329, 0.307], [-4.615, -2.664, 0.307], [-3.077, 0.0, 0.307], [-9.23, -5.329, 0.307], [0.0, 0.0, 0.307], [-7.692, -2.664, 2.2], [-6.153, 0.0, 2.2], [-4.615, 2.664, 2.2], [-6.153, -5.329, 2.2], [-4.615, -2.664, 2.2], [-3.077, 0.0, 2.2], [-9.23, -5.329, 2.2], [0.0, 0.0, 2.2], [-7.692, -6.217, 2.831], [-6.153, -3.553, 2.831], [-4.615, -0.888, 2.831], [-9.23, -3.553, 2.831], [-7.692, -0.888, 2.831], [-6.153, 1.776, 2.831], [-1.538, -0.888, 2.831], [-3.077, 1.776, 2.831], [-7.69, -6.23, 4.727], [-6.15, -3.568, 4.724], [-4.612, -0.889, 4.704], [-9.226, -3.552, 4.732], [-7.689, -0.889, 4.72], [-6.163, 1.778, 4.725], [-1.542, -0.882, 4.713], [-3.079, 1.782, 4.715], [-9.213, -1.767, 5.364], [-4.618, -4.452, 5.386], [-3.08, -1.769, 5.347], [-7.684, -4.46, 5.368], [-6.144, -1.784, 5.318], [-4.623, 0.885, 5.327], [-3.085, 3.561, 5.336], [-1.551, 0.888, 5.346], [-6.128, -1.798, 7.186], [-4.63, 0.878, 7.201], [-3.104, 3.59, 7.232], [-3.081, -1.761, 7.241], [-7.685, -4.472, 7.267], [-1.541, 0.877, 7.248], [-9.219, -1.786, 7.277], [-4.607, -4.46, 7.304], [-7.694, -7.969, 7.797], [-4.644, 2.656, 7.815], [-7.65, -2.689, 7.821], [-1.581, 2.669, 7.826], [-4.591, -2.664, 7.857], [-6.146, -0.045, 7.865], [-3.1, 0.014, 7.874], [-6.151, -5.329, 8.009], [-1.959, 2.6, 9.638], [-7.316, -2.816, 9.65], [-4.457, 2.436, 9.668], [-7.057, -7.052, 9.728], [-4.748, -2.489, 9.749], [-5.9, -0.353, 9.741], [-3.398, 0.237, 9.762], [-6.001, -4.817, 10.031], [-3.322, 4.429, 10.787], [-2.63, -1.587, 11.17], [-6.804, 1.241, 11.177], [-8.506, -4.162, 11.239], [-7.724, -1.305, 11.292], [-1.711, 1.051, 11.363], [-4.294, 0.436, 12.463], [-5.232, -2.168, 12.507], [-6.169, -4.819, 12.586], [-10.069, -2.208, 12.616], [-3.308, 3.032, 12.645], [-5.867, 2.376, 13.718], [-6.747, -0.232, 13.752], [-1.847, -0.303, 13.767], [-7.669, -2.881, 13.78], [-8.574, -5.599, 13.807], [-10.125, -3.655, 14.952], [-6.131, -6.297, 14.952], [-3.376, 1.631, 14.949], [-4.303, -0.993, 14.904], [-5.225, -3.637, 14.924], [-7.702, -4.357, 16.111], [-6.784, -1.684, 16.095], [-0.934, 0.952, 16.106], [-1.858, -1.7, 16.074], [-5.861, 0.975, 16.085], [-3.396, 0.207, 17.311], [-2.476, 2.885, 17.291], [-4.321, -2.432, 17.293], [-5.243, -5.082, 17.312], [-9.245, -2.426, 17.309], [-0.948, -0.485, 18.482], [-7.727, -5.824, 18.461], [-4.94, 2.222, 18.417], [-5.878, -0.464, 18.427], [-6.804, -3.13, 18.448], [-9.295, -3.874, 19.693], [-8.38, -1.209, 19.735], [-2.501, 1.458, 19.696], [-3.427, -1.229, 19.741], [-4.382, -3.882, 19.745]]}, "structure_relaxed_in_r2scan": {"lattice_angstrom": [[-3.077, 5.329, 0.0], [-7.692, -7.993, 0.0], [-3.039, -4.628, 35.381]], "species": ["Ta", "Ta", "Ta", "Ta", "Ta", "Pd", "Pd", "Pd", "Pd", "Pd", "Si", "Si", "Pd", "Pd", "Pd", "Si", "Si", "Si", "Si", "Si", "Si", "Si", "Si", "C", "C", "C", "C", "C", "C", "C", "C", "Si", "Si", "Si", "Si", "Si", "Si", "Si", "Si", "C", "C", "C", "C", "C", "C", "C", "C", "Si", "Si", "Si", "Si", "Si", "Si", "Si", "Si", "C", "C", "C", "C", "C", "C", "C", "C", "Si", "Si", "Si", "Si", "Si", "Si", "Si", "Si", "C", "C", "C", "C", "C", "C", "C", "C", "Si", "Si", "Si", "Si", "Si", "Si", "Si", "Si", "C", "C", "C", "C", "C", "C", "C", "C", "Si", "Si", "Si", "Si", "Si", "Si", "Si", "Si", "C", "C", "C", "C", "C", "C", "C", "C", "Si", "Si", "Si", "Si", "Si", "Si", "Si", "Si", "C", "C", "C", "C", "C", "C", "C", "C", "Si", "Si", "Si", "Si", "Si", "Si", "Si", "Si", "C", "C", "C", "C", "C", "C", "C", "C", "Si", "Si", "Si", "Pd", "Si", "Si", "Si", "Si", "Si", "Pd", "Pd", "Pd", "Pd", "Pd", "Pd", "Pd", "Pd", "Pd", "Pd", "Ta", "Ta", "Ta", "Ta", "Ta", "Pd", "Pd", "Pd", "Pd", "Pd", "Pd", "Pd", "Pd", "Pd", "Pd", "Ta", "Ta", "Ta", "Ta", "Ta", "Pd", "Pd", "Pd", "Pd", "Pd", "Pd", "Pd", "Pd", "Pd", "Pd"], "cartesian_positions_angstrom": [[-9.628, -2.55, -14.712], [-2.894, 2.737, -14.615], [-3.847, 0.02, -14.655], [-4.705, -2.645, -14.533], [-5.606, -5.255, -14.51], [-6.208, -0.725, -13.258], [-7.133, -3.369, -13.211], [-5.204, 1.921, -13.202], [-8.269, -5.982, -13.082], [-1.075, -0.693, -12.985], [-9.433, -3.944, -12.59], [-2.824, 1.136, -12.531], [-3.603, -1.322, -12.355], [-8.882, -1.329, -12.291], [-4.668, -3.994, -12.211], [-7.714, -6.213, -10.512], [-1.508, -0.89, -10.475], [-6.12, 1.789, -10.441], [-6.195, -3.539, -10.46], [-7.66, -0.877, -10.362], [-9.248, -3.612, -10.334], [-3.069, 1.714, -10.326], [-4.645, -0.885, -10.356], [-3.056, -1.77, -9.776], [-9.248, -1.794, -9.797], [-7.682, -4.46, -9.775], [-4.614, -4.426, -9.762], [-6.159, -1.785, -9.757], [-1.502, 0.862, -9.741], [-3.101, 3.506, -9.741], [-4.636, 0.874, -9.735], [-7.684, -4.454, -7.888], [-1.517, 0.875, -7.873], [-9.234, -1.777, -7.886], [-3.07, -1.772, -7.876], [-3.086, 3.535, -7.862], [-4.614, -4.428, -7.874], [-6.158, -1.78, -7.865], [-4.627, 0.884, -7.856], [-7.694, -2.671, -7.258], [-3.073, 0.002, -7.247], [-6.146, -5.332, -7.254], [-4.612, -2.657, -7.248], [-1.532, 2.656, -7.249], [-6.162, -0.002, -7.24], [-10.756, -2.677, -7.24], [-4.622, 2.659, -7.232], [-7.693, -2.668, -5.358], [-6.157, -0.001, -5.349], [-4.617, 2.663, -5.345], [-6.152, -5.332, -5.356], [-4.613, -2.663, -5.352], [-3.074, -0.0, -5.353], [-9.226, -5.333, -5.356], [0.006, -0.005, -5.35], [-9.228, -1.778, -4.719], [-4.617, -4.44, -4.719], [-3.078, -1.776, -4.716], [-7.69, -4.443, -4.722], [-6.155, -1.779, -4.721], [-4.616, 0.885, -4.718], [-3.075, 3.548, -4.718], [-1.535, 0.885, -4.72], [-9.23, -1.776, -2.831], [-4.615, -4.441, -2.831], [-3.077, -1.776, -2.831], [-7.692, -4.441, -2.831], [-6.153, -1.776, -2.831], [-4.615, 0.888, -2.831], [-3.077, 3.553, -2.831], [-1.538, 0.888, -2.831], [-7.692, -6.217, -2.204], [-6.153, -3.553, -2.204], [-4.615, -0.888, -2.204], [-9.23, -3.553, -2.204], [-7.692, -0.888, -2.204], [-6.153, 1.776, -2.204], [-1.538, -0.888, -2.204], [-3.077, 1.776, -2.204], [-7.692, -6.217, -0.317], [-6.153, -3.553, -0.317], [-4.615, -0.888, -0.317], [-9.23, -3.553, -0.317], [-7.692, -0.888, -0.317], [-6.153, 1.776, -0.317], [-1.538, -0.888, -0.317], [-3.077, 1.776, -0.317], [-7.692, -2.664, 0.307], [-6.153, 0.0, 0.307], [-4.615, 2.664, 0.307], [-6.153, -5.329, 0.307], [-4.615, -2.664, 0.307], [-3.077, 0.0, 0.307], [-9.23, -5.329, 0.307], [0.0, 0.0, 0.307], [-7.692, -2.664, 2.2], [-6.153, 0.0, 2.2], [-4.615, 2.664, 2.2], [-6.153, -5.329, 2.2], [-4.615, -2.664, 2.2], [-3.077, 0.0, 2.2], [-9.23, -5.329, 2.2], [0.0, 0.0, 2.2], [-7.692, -6.217, 2.831], [-6.153, -3.553, 2.831], [-4.615, -0.888, 2.831], [-9.23, -3.553, 2.831], [-7.692, -0.888, 2.831], [-6.153, 1.776, 2.831], [-1.538, -0.888, 2.831], [-3.077, 1.776, 2.831], [-7.692, -6.225, 4.728], [-6.156, -3.566, 4.728], [-4.618, -0.889, 4.703], [-9.229, -3.548, 4.732], [-7.692, -0.886, 4.722], [-6.168, 1.782, 4.724], [-1.55, -0.879, 4.714], [-3.082, 1.784, 4.714], [-9.215, -1.764, 5.36], [-4.621, -4.446, 5.384], [-3.087, -1.765, 5.343], [-7.692, -4.456, 5.367], [-6.148, -1.782, 5.321], [-4.626, 0.887, 5.313], [-3.09, 3.566, 5.329], [-1.551, 0.893, 5.343], [-6.131, -1.797, 7.189], [-4.631, 0.88, 7.18], [-3.112, 3.6, 7.216], [-3.093, -1.757, 7.237], [-7.692, -4.468, 7.27], [-1.544, 0.888, 7.245], [-9.218, -1.776, 7.275], [-4.608, -4.454, 7.306], [-7.693, -7.96, 7.803], [-4.65, 2.658, 7.791], [-7.651, -2.687, 7.826], [-1.597, 2.678, 7.83], [-4.596, -2.657, 7.871], [-6.14, -0.039, 7.857], [-3.1, 0.024, 7.854], [-6.155, -5.321, 7.996], [-1.991, 2.606, 9.64], [-7.377, -2.851, 9.666], [-4.518, 2.446, 9.641], [-7.024, -7.163, 9.741], [-4.764, -2.488, 9.773], [-5.858, -0.289, 9.73], [-3.399, 0.223, 9.735], [-6.042, -4.848, 10.05], [-3.359, 4.38, 10.806], [-2.65, -1.582, 11.183], [-6.77, 1.27, 11.21], [-8.509, -4.231, 11.267], [-7.672, -1.254, 11.256], [-1.714, 1.031, 11.337], [-4.296, 0.423, 12.528], [-5.23, -2.177, 12.539], [-6.159, -4.825, 12.606], [-10.04, -2.191, 12.578], [-3.303, 3.017, 12.675], [-5.817, 2.392, 13.752], [-6.729, -0.216, 13.758], [-1.834, -0.285, 13.774], [-7.647, -2.876, 13.768], [-8.541, -5.623, 13.775], [-10.114, -3.653, 14.938], [-6.115, -6.313, 14.95], [-3.356, 1.633, 14.975], [-4.273, -0.988, 14.932], [-5.19, -3.635, 14.937], [-7.684, -4.357, 16.102], [-6.766, -1.69, 16.095], [-0.914, 0.954, 16.124], [-1.843, -1.695, 16.102], [-5.845, 0.977, 16.117], [-3.39, 0.223, 17.34], [-2.468, 2.902, 17.296], [-4.308, -2.43, 17.316], [-5.238, -5.093, 17.311], [-9.228, -2.432, 17.311], [-0.936, -0.482, 18.488], [-7.705, -5.818, 18.454], [-4.929, 2.216, 18.439], [-5.866, -0.479, 18.458], [-6.782, -3.137, 18.459], [-9.263, -3.877, 19.689], [-8.349, -1.208, 19.746], [-2.486, 1.464, 19.708], [-3.402, -1.226, 19.746], [-4.346, -3.89, 19.757]]}}], "notes_on_the_results": {"notes": ["the search could add or remove atoms at the chemical potentials given, as if from a reservoir, and the interface energy includes what that gained; had the two crystals been their only source, with pure elements left over, the same cells would give 2.21 J/m², or less if those elements reacted in turn"]}, "run_times": ["structure search with the learned potential PET-MAD, 6 runs (143 to 199 atoms): 667 to 1,079 s each on 16 vCPUs (AMD EPYC).", "r²SCAN relaxation in our DFT code, 3 runs (171 to 199 atoms): 234 to 314 s each on 16 vCPUs (Intel Xeon).", "r²SCAN single point in our DFT code (171 atoms): 976 s on 16 vCPUs (Intel Xeon).", "r²SCAN single point in our DFT code, 2 runs (192 to 199 atoms): 460 to 486 s each on 16 vCPUs (Intel Xeon)."]}